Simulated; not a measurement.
{"material": "Na(110) on C(111) (diamond structure)", "family": "metal films on covalent crystals", "design": {"metal": "Na(110)", "substrate": "diamond(111)"}, "interface": "Na(110) on C(111) (diamond structure)", "metal_structure": "bcc", "model": "A clean film on a clean face, at 0 K. It is strained to a common cell with at least six of its atoms to a layer, and never to a smaller one or a multiple of that, even where the two lattices match, so it usually meets the face at many different sites. The work of adhesion is the work to part them, or twice the metal's surface energy if that is less. The contact angle follows from it by the Young–Dupré equation.", "method": "r²SCAN+rVV10 with PAW at 450 eV, in the DFT code. The learned potential PET-MAD searched for the face's reconstruction and the film's placing, and DFT relaxed the lowest that it found, with the ceramic's lower half held and the film's outer layers rigid. There is no dipole correction. The ceramic's surface energy is for a slab 32 Å thick, with four times the layers of the one under the film and all its atoms free, by r²SCAN+rVV10, with its own PAW datasets and a smooth cutoff centred on 450 eV, with a dipole correction and 0.05 eV of smearing. A slab half as thick gives the same within 1%. Each material's crystal, the ceramic's surface energy, the metal's and an insulator's band edges were calculated once beforehand, and aren't among this design's timed runs. The crystals and edges are from the DFT code, and a surface energy whose method isn't given above is from the DFT code.", "check_against_measurements": {"summary": "This method failed its check. The work of adhesion was compared with published wetting, mostly read at second hand. Nearly all is of liquid drops, whose works were divided by 0.78, the median ratio of the liquids' measured tensions to the calculated surface energies. On 27 pairs, changes were 0.65 J/m² off, where 0.45 was allowed and predicting none gives 0.61, and the values were 0.7 J/m² too high on average, perhaps because the measured faces were oxidised. Changes of metal on one crystal were 0.44 off, against 0.70, and changes of crystal 0.92, against 0.36. The angle was not scored, and the height and the barrier are unchecked. Only six of the listed crystals were compared, and no film of Sb, Bi or a compound.", "properties": {}}, "caution": "Some of these results are doubtful; see the notes after them.", "work_of_adhesion_J_per_m2": 0.53, "work_to_part_J_per_m2": 0.85, "work_to_part_before_sides_relax_J_per_m2": 0.89, "work_to_part_by_PET_MAD_J_per_m2": 0.69, "given_back_as_sides_relax_J_per_m2": {"film": 0.01, "ceramic": 0.03}, "contact_angle_degrees": 0, "metal_surface_energy_J_per_m2": 0.26, "ceramic_surface_energy_mean_of_both_faces_J_per_m2": 4.15, "first_layer_above_highest_ceramic_atom_angstrom": 2.28, "first_layer_to_nearest_ceramic_atom": {"Na–C": {"least_angstrom": 2.61, "mean_angstrom": 2.66, "film_atoms": 6, "film_atoms_near_the_least": 6, "near_means_within_angstrom": 0.35}}, "in_the_top_angstrom_of_a_cell_of_the_bare_face": "4 C", "area_angstrom2": 76.7, "film_principal_strains": [0.0353, -0.0138], "angle_as_laid_between_film_shortest_in_plane_bond_and_face_shortest_repeat_degrees": 23.4, "k_mesh": [3, 3, 1], "electron_barrier_with_HSE06_edges_eV": 3.6, "ceramic_HSE06_gap_on_its_mesh_eV": 5.34, "barrier_range_over_the_middle_atoms_eV": 0.33, "barrier_definition": "The bulk's HSE06 conduction edge, lined up on the electrostatic potential at the slab's middle atoms, less the slab's r²SCAN+rVV10 Fermi level. The range is the span of those atoms' line-ups. That span is between single sites of a thin, relaxed slab, and isn't the mean's error. In 173 test designs the innermost atoms alone moved the mean by at most about 0.25 eV.", "bulk_HSE06_and_r2SCAN_edges_seconds_on_16_CPUs": 7, "structure_relaxed_by_PET_MAD": {"cell_angstrom": [[7.548, 4.358, 0.0], [-6.29, 6.537, 0.0], [0.0, 0.0, 29.308]], "elements": ["C", "C", "C", "C", "C", "C", "C", "C", "C", "C", "C", "C", "C", "C", "C", "C", "C", "C", "C", "C", "C", "C", "C", "C", "C", "C", "C", "C", "C", "C", "C", "C", "C", "C", "C", "C", "C", "C", "C", "C", "C", "C", "C", "C", "C", "C", "C", "C", "C", "C", "C", "C", "C", "C", "C", "C", "C", "C", "C", "C", "C", "C", "C", "C", "C", "C", "C", "C", "C", "C", "C", "C", "C", "C", "C", "C", "C", "C", "C", "C", "C", "C", "C", "C", "C", "C", "C", "C", "C", "C", "C", "C", "C", "C", "C", "C", "C", "C", "C", "C", "C", "C", "C", "C", "C", "C", "C", "C", "C", "C", "C", "C", "Na", "Na", "Na", "Na", "Na", "Na", "Na", "Na", "Na", "Na", "Na", "Na", "Na", "Na", "Na", "Na", "Na", "Na", "Na", "Na", "Na", "Na", "Na", "Na"], "positions_angstrom": [[0.572, 5.48, 5.502], [1.83, 7.659, 5.502], [-4.46, 5.48, 5.502], [-3.202, 7.659, 5.502], [4.346, 3.302, 5.502], [5.604, 5.48, 5.502], [-0.686, 3.302, 5.502], [3.184, 5.425, 6.195], [-3.106, 3.247, 6.195], [-1.848, 5.425, 6.195], [-0.59, 7.604, 6.195], [0.668, 9.783, 6.195], [0.668, 1.068, 6.195], [1.926, 3.247, 6.195], [-0.653, 4.736, 5.5], [0.605, 6.915, 5.5], [1.863, 9.094, 5.5], [-4.427, 6.915, 5.5], [3.121, 2.557, 5.5], [4.379, 4.736, 5.5], [-1.911, 2.557, 5.5], [1.758, 4.796, 6.2], [3.016, 6.975, 6.2], [-3.274, 4.796, 6.2], [-2.016, 6.975, 6.2], [-0.758, 9.154, 6.2], [6.79, 4.796, 6.2], [0.5, 2.618, 6.2], [-1.32, 5.12, 7.734], [-0.063, 7.299, 7.734], [1.195, 9.478, 7.734], [1.195, 0.762, 7.734], [2.453, 2.941, 7.734], [3.711, 5.12, 7.734], [-2.578, 2.941, 7.734], [1.295, 5.063, 7.754], [2.553, 7.242, 7.754], [-3.737, 5.063, 7.754], [-2.479, 7.242, 7.754], [-1.221, 9.421, 7.754], [6.327, 5.063, 7.754], [0.037, 2.884, 7.754], [-2.516, 4.358, 8.259], [-1.258, 6.537, 8.259], [-0.0, 8.715, 8.259], [0.0, 0.0, 8.259], [1.258, 2.179, 8.259], [2.516, 4.358, 8.259], [3.774, 6.537, 8.259], [-0.0, 4.358, 8.259], [1.258, 6.537, 8.259], [2.516, 8.715, 8.259], [-3.774, 6.537, 8.259], [3.774, 2.179, 8.259], [5.032, 4.358, 8.259], [-1.258, 2.179, 8.259], [-2.519, 4.36, 9.91], [-1.261, 6.538, 9.91], [-0.003, 8.717, 9.911], [-0.003, 0.002, 9.91], [1.255, 2.18, 9.909], [2.513, 4.359, 9.911], [3.771, 6.538, 9.91], [-0.009, 4.363, 9.743], [1.249, 6.541, 9.744], [2.507, 8.721, 9.744], [-3.783, 6.542, 9.743], [3.765, 2.183, 9.743], [5.023, 4.363, 9.743], [-1.267, 2.184, 9.743], [0.052, 5.78, 10.31], [1.308, 7.96, 10.312], [-4.981, 5.781, 10.312], [-3.722, 7.959, 10.309], [3.825, 3.601, 10.311], [5.083, 5.781, 10.31], [-1.207, 3.601, 10.31], [2.467, 5.839, 10.337], [3.723, 8.019, 10.336], [-2.566, 5.84, 10.336], [-1.308, 8.018, 10.336], [6.24, 3.661, 10.336], [-0.05, 1.482, 10.334], [1.208, 3.66, 10.336], [-0.622, 6.167, 12.589], [0.63, 8.351, 12.599], [-5.652, 6.172, 12.603], [1.891, 1.811, 12.58], [3.152, 3.989, 12.601], [4.412, 6.168, 12.599], [-1.883, 3.991, 12.59], [1.98, 6.121, 11.866], [3.237, 8.299, 11.864], [-3.053, 6.12, 11.865], [-1.796, 8.296, 11.862], [5.754, 3.943, 11.859], [-0.536, 1.762, 11.863], [0.719, 3.939, 11.864], [-1.866, 5.433, 12.576], [-0.615, 7.615, 12.593], [0.647, 9.794, 12.587], [0.649, 1.078, 12.569], [1.903, 3.253, 12.587], [3.168, 5.433, 12.581], [-3.127, 3.257, 12.575], [0.557, 5.488, 11.856], [1.816, 7.666, 11.86], [-4.473, 5.489, 11.859], [-3.216, 7.665, 11.858], [4.331, 3.307, 11.852], [5.591, 5.49, 11.854], [-0.7, 3.307, 11.858], [2.509, 12.25, 15.044], [2.035, 8.738, 14.795], [-0.894, 13.717, 14.951], [-1.267, 10.075, 14.615], [5.908, 10.829, 14.968], [2.952, 15.84, 14.77], [4.439, 13.33, 17.877], [3.921, 9.688, 17.898], [1.042, 14.78, 17.894], [0.523, 11.137, 17.872], [0.214, 7.537, 17.876], [-2.792, 12.571, 17.859], [2.454, 12.228, 20.831], [2.035, 8.596, 20.831], [-0.9, 13.68, 20.831], [-1.32, 10.049, 20.831], [5.809, 10.775, 20.831], [2.873, 15.859, 20.831], [4.341, 13.317, 23.808], [3.922, 9.686, 23.808], [0.986, 14.77, 23.808], [0.567, 11.138, 23.808], [0.148, 7.507, 23.808], [-2.787, 12.591, 23.808]]}, "structure_relaxed_by_DFT": {"cell_angstrom": [[7.548, 4.358, 0.0], [-6.29, 6.537, 0.0], [0.0, 0.0, 29.308]], "elements": ["C", "C", "C", "C", "C", "C", "C", "C", "C", "C", "C", "C", "C", "C", "C", "C", "C", "C", "C", "C", "C", "C", "C", "C", "C", "C", "C", "C", "C", "C", "C", "C", "C", "C", "C", "C", "C", "C", "C", "C", "C", "C", "C", "C", "C", "C", "C", "C", "C", "C", "C", "C", "C", "C", "C", "C", "C", "C", "C", "C", "C", "C", "C", "C", "C", "C", "C", "C", "C", "C", "C", "C", "C", "C", "C", "C", "C", "C", "C", "C", "C", "C", "C", "C", "C", "C", "C", "C", "C", "C", "C", "C", "C", "C", "C", "C", "C", "C", "C", "C", "C", "C", "C", "C", "C", "C", "C", "C", "C", "C", "C", "C", "Na", "Na", "Na", "Na", "Na", "Na", "Na", "Na", "Na", "Na", "Na", "Na", "Na", "Na", "Na", "Na", "Na", "Na", "Na", "Na", "Na", "Na", "Na", "Na"], "positions_angstrom": [[0.572, 5.48, 5.502], [1.83, 7.659, 5.502], [-4.46, 5.48, 5.502], [-3.202, 7.659, 5.502], [4.346, 3.302, 5.502], [5.604, 5.48, 5.502], [-0.686, 3.302, 5.502], [3.184, 5.425, 6.195], [-3.106, 3.247, 6.195], [-1.848, 5.425, 6.195], [-0.59, 7.604, 6.195], [0.668, 9.783, 6.195], [0.668, 1.068, 6.195], [1.926, 3.247, 6.195], [-0.653, 4.736, 5.5], [0.605, 6.915, 5.5], [1.863, 9.094, 5.5], [-4.427, 6.915, 5.5], [3.121, 2.557, 5.5], [4.379, 4.736, 5.5], [-1.911, 2.557, 5.5], [1.758, 4.796, 6.2], [3.016, 6.975, 6.2], [-3.274, 4.796, 6.2], [-2.016, 6.975, 6.2], [-0.758, 9.154, 6.2], [6.79, 4.796, 6.2], [0.5, 2.618, 6.2], [-1.32, 5.12, 7.734], [-0.063, 7.299, 7.734], [1.195, 9.478, 7.734], [1.195, 0.762, 7.734], [2.453, 2.941, 7.734], [3.711, 5.12, 7.734], [-2.578, 2.941, 7.734], [1.295, 5.063, 7.754], [2.553, 7.242, 7.754], [-3.737, 5.063, 7.754], [-2.479, 7.242, 7.754], [-1.221, 9.421, 7.754], [6.327, 5.063, 7.754], [0.037, 2.884, 7.754], [-2.516, 4.358, 8.259], [-1.258, 6.537, 8.259], [0.0, 8.715, 8.259], [0.0, 0.0, 8.259], [1.258, 2.179, 8.259], [2.516, 4.358, 8.259], [3.774, 6.537, 8.259], [0.0, 4.358, 8.259], [1.258, 6.537, 8.259], [2.516, 8.715, 8.259], [-3.774, 6.537, 8.259], [3.774, 2.179, 8.259], [5.032, 4.358, 8.259], [-1.258, 2.179, 8.259], [-2.517, 4.359, 9.907], [-1.258, 6.537, 9.907], [-0.001, 8.716, 9.908], [-0.0, 0.001, 9.907], [1.257, 2.18, 9.907], [2.515, 4.358, 9.908], [3.773, 6.537, 9.908], [-0.005, 4.361, 9.739], [1.253, 6.54, 9.74], [2.51, 8.719, 9.739], [-3.779, 6.54, 9.739], [3.769, 2.182, 9.739], [5.027, 4.361, 9.739], [-1.263, 2.182, 9.738], [0.058, 5.777, 10.314], [1.315, 7.956, 10.315], [-4.974, 5.777, 10.315], [-3.715, 7.956, 10.314], [3.832, 3.598, 10.314], [5.09, 5.778, 10.315], [-1.2, 3.598, 10.314], [2.467, 5.839, 10.341], [3.724, 8.018, 10.339], [-2.566, 5.839, 10.34], [-1.307, 8.018, 10.34], [6.241, 3.66, 10.34], [-0.05, 1.482, 10.339], [1.209, 3.66, 10.34], [-0.621, 6.165, 12.583], [0.634, 8.345, 12.588], [-5.647, 6.168, 12.593], [1.895, 1.809, 12.577], [3.154, 3.988, 12.594], [4.416, 6.167, 12.594], [-1.878, 3.988, 12.581], [1.994, 6.113, 11.851], [3.252, 8.292, 11.849], [-3.039, 6.112, 11.85], [-1.782, 8.289, 11.85], [5.769, 3.935, 11.848], [-0.522, 1.754, 11.85], [0.734, 3.932, 11.85], [-1.854, 5.426, 12.585], [-0.601, 7.606, 12.6], [0.662, 9.785, 12.598], [0.663, 1.07, 12.581], [1.916, 3.246, 12.596], [3.181, 5.428, 12.594], [-3.112, 3.25, 12.586], [0.565, 5.483, 11.844], [1.822, 7.662, 11.844], [-4.466, 5.485, 11.844], [-3.209, 7.662, 11.844], [4.338, 3.304, 11.84], [5.598, 5.486, 11.844], [-0.693, 3.304, 11.844], [2.494, 12.29, 15.109], [2.054, 8.76, 14.78], [-0.934, 13.737, 15.007], [-1.264, 10.072, 14.588], [5.935, 10.813, 15.015], [2.969, 15.83, 14.769], [4.489, 13.336, 17.805], [3.904, 9.699, 17.821], [1.068, 14.787, 17.815], [0.485, 11.143, 17.796], [0.252, 7.53, 17.818], [-2.816, 12.59, 17.814], [2.462, 12.232, 20.828], [2.043, 8.6, 20.828], [-0.893, 13.684, 20.828], [-1.312, 10.053, 20.828], [5.816, 10.779, 20.828], [2.881, 15.863, 20.828], [4.349, 13.321, 23.804], [3.93, 9.69, 23.804], [0.994, 14.774, 23.804], [0.575, 11.142, 23.804], [0.156, 7.511, 23.804], [-2.78, 12.595, 23.804]]}, "work_of_adhesion_is_capped": "The calculated work to part is larger than the metal's own work of cohesion, so the work of adhesion is the latter. The work to part is the interface's, and a margin of under about 0.1 J/m² doesn't settle which would break first.", "notes_on_the_results": {"warnings": ["The film lies on a thinner slab than the surface energy is for, and wasn't tried on a thicker one."]}, "run_times": ["search of a film's placings with PET-MAD (136 atoms): 60 s on 16 vCPUs (AMD EPYC).", "r²SCAN+rVV10 relaxation of a slab, 5 runs (24 to 136 atoms): 39 to 154 s each on 16 vCPUs (Intel Xeon).", "r²SCAN+rVV10 levels of a slab (136 atoms): 56 s on 16 vCPUs (AMD EPYC)."]}